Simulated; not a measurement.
{"series": "Core levels of the products of the adsorption of Ta(NMe2)5 on the metals, nitrides and oxides that meet in selective deposition", "what_changes": "the surface", "about": "These values are gathered from the members' own records, and the series may have further members that aren't given here. A pair of members is compared in the methods that have both. The methods disagree on it if two put it in opposite orders, each by more than any stated margin, and it's otherwise too close to tell if one is within that margin. Signs are counted likewise. A percentage is null where the mean size is within the margin. Agreement between methods doesn't show that they're right.", "quantities": [{"quantity": "Ta 4f7/2 binding energy from the Fermi level, in eV", "methods_and_checks": ["Plane-wave PAW DFT in VASP 6.6.1, as the difference of total energies with and without a core hole, corrected on a surface for the hole's periodic images. Each functional takes the same structure, which r²SCAN+rVV10 in our DFT code relaxed, mostly from a learned potential's proposal. Each element's binding energies are tied to one measured line, so the functionals' agreement on their size shows little, and it's their changes between members that test them. The runs have a frozen core, and on our test molecules r²SCAN's 2p shifts of Al, Si, P and S were on average 6 to 7% larger than all-electron PySCF's, by up to 0.6 eV, and some metals' were off by as large a share or more. A small shift whose initial- and final-state parts nearly cancel can be off by a larger one. A member with unlike atoms of an element gives the sort that its note names. Unless the quantity names an element, that atom can be of another element from one member to the next, as the one that binds comes first. Outside metals each face has its own zero, its vacuum level, so a change of binding energy between faces includes that of their potentials, and spectra wouldn't show it as it stands. Members can differ in their site and coverage, and their own records have the known errors."], "members": [{"member": "bare Ru(0001)", "note": "4f7/2 of Ta in C8H24N4Ta, bonded to 4 N, and to Ru of the surface; its sort is unchecked against measurements", "r²SCAN": 23.98, "RPBE": 23.75, "PBEsol": 23.67}, {"member": "bare Mo(110)", "note": "4f7/2 of Ta in C8H24N4Ta, bonded to 4 N, and to 2 Mo of the surface; its sort is unchecked against measurements", "r²SCAN": 23.65, "RPBE": 23.49, "PBEsol": 23.43}, {"member": "Mo(110), with half a layer of O in threefold hollows (2×1)", "note": "4f7/2 of Ta in C8H24N4Ta, bonded to 4 N, and to 2 O of the surface; its sort is unchecked against measurements", "r²SCAN": 25.25, "RPBE": 24.93, "PBEsol": 24.8}, {"member": "bare W(110)", "note": "4f7/2 of Ta in C8H24N4Ta, bonded to 4 N, and to 2 W of the surface; its sort is unchecked against measurements", "r²SCAN": 23.46, "RPBE": 23.28, "PBEsol": 23.22}], "agreement": {"margin": 0.1, "all methods": {"on_each_member's_sign": {"agree": 4, "disagree": 0}, "on_each_pair's_order": {"agree": 6, "disagree": 0}}, "RPBE against r²SCAN": {"on_each_member's_sign": {"agree": 4, "disagree": 0}, "on_each_pair's_order": {"agree": 6, "disagree": 0}, "mean_difference": -0.223, "mean_absolute_difference_as_percent_of_the_mean_size": 0.9, "mean_absolute_difference_in_changes_between_members_as_percent_of_their_mean_size": 9.3}, "PBEsol against r²SCAN": {"on_each_member's_sign": {"agree": 4, "disagree": 0}, "on_each_pair's_order": {"agree": 6, "disagree": 0}, "mean_difference": -0.305, "mean_absolute_difference_as_percent_of_the_mean_size": 1.3, "mean_absolute_difference_in_changes_between_members_as_percent_of_their_mean_size": 13.3}}}, {"quantity": "shift from free Ta(NMe2)5's Ta bonded to 5 N, in eV", "methods_and_checks": ["Plane-wave PAW DFT in VASP 6.6.1, as the difference of total energies with and without a core hole, corrected on a surface for the hole's periodic images. Each functional takes the same structure, which r²SCAN+rVV10 in our DFT code relaxed, mostly from a learned potential's proposal. Each element's binding energies are tied to one measured line, so the functionals' agreement on their size shows little, and it's their changes between members that test them. The runs have a frozen core, and on our test molecules r²SCAN's 2p shifts of Al, Si, P and S were on average 6 to 7% larger than all-electron PySCF's, by up to 0.6 eV, and some metals' were off by as large a share or more. A small shift whose initial- and final-state parts nearly cancel can be off by a larger one. A member with unlike atoms of an element gives the sort that its note names. Unless the quantity names an element, that atom can be of another element from one member to the next, as the one that binds comes first. Outside metals each face has its own zero, its vacuum level, so a change of binding energy between faces includes that of their potentials, and spectra wouldn't show it as it stands. Members can differ in their site and coverage, and their own records have the known errors."], "members": [{"member": "bare Ru(0001)", "note": "4f7/2 of Ta in C8H24N4Ta, bonded to 4 N, and to Ru of the surface; counted from free Ta(NMe2)5's Ta bonded to 5 N; its sort is unchecked against measurements", "r²SCAN": -0.35, "RPBE": -0.39, "PBEsol": -0.05}, {"member": "bare Mo(110)", "note": "4f7/2 of Ta in C8H24N4Ta, bonded to 4 N, and to 2 Mo of the surface; counted from free Ta(NMe2)5's Ta bonded to 5 N; its sort is unchecked against measurements", "r²SCAN": -1.09, "RPBE": -1.07, "PBEsol": -0.73}, {"member": "Mo(110), with half a layer of O in threefold hollows (2×1)", "note": "4f7/2 of Ta in C8H24N4Ta, bonded to 4 N, and to 2 O of the surface; counted from free Ta(NMe2)5's Ta bonded to 5 N; its sort is unchecked against measurements", "r²SCAN": 0.97, "RPBE": 0.83, "PBEsol": 1.06}, {"member": "bare W(110)", "note": "4f7/2 of Ta in C8H24N4Ta, bonded to 4 N, and to 2 W of the surface; counted from free Ta(NMe2)5's Ta bonded to 5 N; its sort is unchecked against measurements", "r²SCAN": -1.0, "RPBE": -1.05, "PBEsol": -0.77}, {"member": "hydroxylated monoclinic HfO₂(-111), with 2.3 terminal OH and 2.3 bridging OH per nm²", "note": "4f7/2 of Ta in C10H31N5Ta, bonded to 5 N, and to O of the surface; counted from free Ta(NMe2)5's Ta bonded to 5 N; its sort is unchecked against measurements", "r²SCAN": 0.17, "HSE06": 0.19, "PBEsol": 0.09}, {"member": "amorphous SiO₂ with 4.1 OH per nm²", "note": "4f7/2 of Ta in C10H31N5Ta, bonded to 5 N, and to O of the surface; counted from free Ta(NMe2)5's Ta bonded to 5 N; its sort is unchecked against measurements", "r²SCAN": 0.6, "HSE06": 0.62, "PBEsol": 0.52}, {"member": "α-cristobalite SiO₂(101) with 4.9 single silanols per nm²", "note": "4f7/2 of Ta in C10H31N5Ta, bonded to 5 N, and to O of the surface; counted from free Ta(NMe2)5's Ta bonded to 5 N; its sort is unchecked against measurements", "r²SCAN": 1.03, "HSE06": 1.09, "PBEsol": 0.95}], "agreement": {"margin": 0.1, "all methods": {"on_each_member's_sign": {"agree": 5, "disagree": 0, "too_close_to_tell": 2}, "on_each_pair's_order": {"agree": 19, "disagree": 0, "too_close_to_tell": 2}}, "PBEsol against r²SCAN": {"on_each_member's_sign": {"agree": 5, "disagree": 0, "too_close_to_tell": 2}, "on_each_pair's_order": {"agree": 19, "disagree": 0, "too_close_to_tell": 2}, "mean_difference": 0.106, "mean_absolute_difference_as_percent_of_the_mean_size": 23.4, "mean_absolute_difference_in_changes_between_members_as_percent_of_their_mean_size": 21.2}, "RPBE against r²SCAN": {"on_each_member's_sign": {"agree": 4, "disagree": 0}, "on_each_pair's_order": {"agree": 5, "disagree": 0, "too_close_to_tell": 1}, "mean_difference": -0.0525, "mean_absolute_difference_as_percent_of_the_mean_size": 7.3, "mean_absolute_difference_in_changes_between_members_as_percent_of_their_mean_size": 7.2}, "HSE06 against r²SCAN": {"on_each_member's_sign": {"agree": 3, "disagree": 0}, "on_each_pair's_order": {"agree": 3, "disagree": 0}, "mean_difference": 0.0333, "mean_absolute_difference_as_percent_of_the_mean_size": 5.6, "mean_absolute_difference_in_changes_between_members_as_percent_of_their_mean_size": 4.7}}}, {"quantity": "N 1s binding energy from the Fermi level, in eV", "methods_and_checks": ["Plane-wave PAW DFT in VASP 6.6.1, as the difference of total energies with and without a core hole, corrected on a surface for the hole's periodic images. Each functional takes the same structure, which r²SCAN+rVV10 in our DFT code relaxed, mostly from a learned potential's proposal. Each element's binding energies are tied to one measured line, so the functionals' agreement on their size shows little, and it's their changes between members that test them. The runs have a frozen core, and on our test molecules r²SCAN's 2p shifts of Al, Si, P and S were on average 6 to 7% larger than all-electron PySCF's, by up to 0.6 eV, and some metals' were off by as large a share or more. A small shift whose initial- and final-state parts nearly cancel can be off by a larger one. A member with unlike atoms of an element gives the sort that its note names. Unless the quantity names an element, that atom can be of another element from one member to the next, as the one that binds comes first. Outside metals each face has its own zero, its vacuum level, so a change of binding energy between faces includes that of their potentials, and spectra wouldn't show it as it stands. Members can differ in their site and coverage, and their own records have the known errors."], "members": [{"member": "bare Ru(0001)", "note": "1s of N in C2H6N, bonded to 2 C, and to 2 Ru of the surface; its sort is unchecked against measurements", "r²SCAN": 398.52, "RPBE": 398.57, "PBEsol": 398.76}, {"member": "bare Mo(110)", "note": "1s of N in C2H6N, bonded to 2 C, and to 2 Mo of the surface; its sort is unchecked against measurements", "r²SCAN": 398.48, "RPBE": 398.53, "PBEsol": 398.68}, {"member": "Mo(110), with half a layer of O in threefold hollows (2×1)", "note": "1s of N in C2H6N, bonded to 2 C, and to 2 Mo of the surface; its sort is unchecked against measurements", "r²SCAN": 398.34, "RPBE": 398.4, "PBEsol": 398.58}, {"member": "bare W(110)", "note": "1s of N in C2H6N, bonded to 2 C, and to 2 W of the surface; its sort is unchecked against measurements", "r²SCAN": 398.94, "RPBE": 398.97, "PBEsol": 399.12}], "agreement": {"margin": 0.1, "all methods": {"on_each_member's_sign": {"agree": 4, "disagree": 0}, "on_each_pair's_order": {"agree": 4, "disagree": 0, "too_close_to_tell": 2}}, "RPBE against r²SCAN": {"on_each_member's_sign": {"agree": 4, "disagree": 0}, "on_each_pair's_order": {"agree": 5, "disagree": 0, "too_close_to_tell": 1}, "mean_difference": 0.0475, "mean_absolute_difference_as_percent_of_the_mean_size": 0.0, "mean_absolute_difference_in_changes_between_members_as_percent_of_their_mean_size": 4.9}, "PBEsol against r²SCAN": {"on_each_member's_sign": {"agree": 4, "disagree": 0}, "on_each_pair's_order": {"agree": 4, "disagree": 0, "too_close_to_tell": 2}, "mean_difference": 0.215, "mean_absolute_difference_as_percent_of_the_mean_size": 0.1, "mean_absolute_difference_in_changes_between_members_as_percent_of_their_mean_size": 12.0}}}, {"quantity": "shift from free Ta(NMe2)5's N bonded to 2 C and Ta, in eV", "methods_and_checks": ["Plane-wave PAW DFT in VASP 6.6.1, as the difference of total energies with and without a core hole, corrected on a surface for the hole's periodic images. Each functional takes the same structure, which r²SCAN+rVV10 in our DFT code relaxed, mostly from a learned potential's proposal. Each element's binding energies are tied to one measured line, so the functionals' agreement on their size shows little, and it's their changes between members that test them. The runs have a frozen core, and on our test molecules r²SCAN's 2p shifts of Al, Si, P and S were on average 6 to 7% larger than all-electron PySCF's, by up to 0.6 eV, and some metals' were off by as large a share or more. A small shift whose initial- and final-state parts nearly cancel can be off by a larger one. A member with unlike atoms of an element gives the sort that its note names. Unless the quantity names an element, that atom can be of another element from one member to the next, as the one that binds comes first. Outside metals each face has its own zero, its vacuum level, so a change of binding energy between faces includes that of their potentials, and spectra wouldn't show it as it stands. Members can differ in their site and coverage, and their own records have the known errors."], "members": [{"member": "bare Ru(0001)", "note": "1s of N in C2H6N, bonded to 2 C, and to 2 Ru of the surface; counted from free Ta(NMe2)5's N bonded to 2 C and Ta (the mean of 5 such atoms, at 402.88 eV in r²SCAN, which lie from 402.74 to 403.32); its sort is unchecked against measurements", "r²SCAN": 0.68, "RPBE": 0.61, "PBEsol": 0.88}, {"member": "bare Mo(110)", "note": "1s of N in C2H6N, bonded to 2 C, and to 2 Mo of the surface; counted from free Ta(NMe2)5's N bonded to 2 C and Ta (the mean of 5 such atoms, at 402.88 eV in r²SCAN, which lie from 402.74 to 403.32); its sort is unchecked against measurements", "r²SCAN": 0.22, "RPBE": 0.14, "PBEsol": 0.37}, {"member": "Mo(110), with half a layer of O in threefold hollows (2×1)", "note": "1s of N in C2H6N, bonded to 2 C, and to 2 Mo of the surface; counted from free Ta(NMe2)5's N bonded to 2 C and Ta (the mean of 5 such atoms, at 402.88 eV in r²SCAN, which lie from 402.74 to 403.32); its sort is unchecked against measurements", "r²SCAN": 0.55, "RPBE": 0.48, "PBEsol": 0.68}, {"member": "bare W(110)", "note": "1s of N in C2H6N, bonded to 2 C, and to 2 W of the surface; counted from free Ta(NMe2)5's N bonded to 2 C and Ta (the mean of 5 such atoms, at 402.88 eV in r²SCAN, which lie from 402.74 to 403.32); its sort is unchecked against measurements", "r²SCAN": 0.98, "RPBE": 0.82, "PBEsol": 0.99}, {"member": "hydroxylated monoclinic HfO₂(-111), with 2.3 terminal OH and 2.3 bridging OH per nm²", "note": "1s of N in C10H31N5Ta, bonded to H, 2 C and Ta; counted from free Ta(NMe2)5's N bonded to 2 C and Ta (the mean of 5 such atoms, at 402.88 eV in r²SCAN, which lie from 402.74 to 403.32); its sort is unchecked against measurements", "r²SCAN": 1.74, "HSE06": 1.74, "PBEsol": 1.56}, {"member": "amorphous SiO₂ with 4.1 OH per nm²", "note": "1s of N in C10H31N5Ta, bonded to H, 2 C and Ta; counted from free Ta(NMe2)5's N bonded to 2 C and Ta (the mean of 5 such atoms, at 402.88 eV in r²SCAN, which lie from 402.74 to 403.32); its sort is unchecked against measurements", "r²SCAN": 2.05, "HSE06": 2.07, "PBEsol": 1.88}, {"member": "α-cristobalite SiO₂(101) with 4.9 single silanols per nm²", "note": "1s of N in C10H31N5Ta, bonded to H, 2 C and Ta; counted from free Ta(NMe2)5's N bonded to 2 C and Ta (the mean of 5 such atoms, at 402.88 eV in r²SCAN, which lie from 402.74 to 403.32); its sort is unchecked against measurements", "r²SCAN": 2.24, "HSE06": 2.27, "PBEsol": 2.08}], "agreement": {"margin": 0.1, "all methods": {"on_each_member's_sign": {"agree": 7, "disagree": 0}, "on_each_pair's_order": {"agree": 21, "disagree": 0}}, "PBEsol against r²SCAN": {"on_each_member's_sign": {"agree": 7, "disagree": 0}, "on_each_pair's_order": {"agree": 21, "disagree": 0}, "mean_difference": -0.00286, "mean_absolute_difference_as_percent_of_the_mean_size": 11.8, "mean_absolute_difference_in_changes_between_members_as_percent_of_their_mean_size": 20.5}, "RPBE against r²SCAN": {"on_each_member's_sign": {"agree": 4, "disagree": 0}, "on_each_pair's_order": {"agree": 6, "disagree": 0}, "mean_difference": -0.095, "mean_absolute_difference_as_percent_of_the_mean_size": 15.6, "mean_absolute_difference_in_changes_between_members_as_percent_of_their_mean_size": 11.6}, "HSE06 against r²SCAN": {"on_each_member's_sign": {"agree": 3, "disagree": 0}, "on_each_pair's_order": {"agree": 3, "disagree": 0}, "mean_difference": 0.0167, "mean_absolute_difference_as_percent_of_the_mean_size": 0.8, "mean_absolute_difference_in_changes_between_members_as_percent_of_their_mean_size": 6.0}}}, {"quantity": "C 1s binding energy from the Fermi level, in eV", "methods_and_checks": ["Plane-wave PAW DFT in VASP 6.6.1, as the difference of total energies with and without a core hole, corrected on a surface for the hole's periodic images. Each functional takes the same structure, which r²SCAN+rVV10 in our DFT code relaxed, mostly from a learned potential's proposal. Each element's binding energies are tied to one measured line, so the functionals' agreement on their size shows little, and it's their changes between members that test them. The runs have a frozen core, and on our test molecules r²SCAN's 2p shifts of Al, Si, P and S were on average 6 to 7% larger than all-electron PySCF's, by up to 0.6 eV, and some metals' were off by as large a share or more. A small shift whose initial- and final-state parts nearly cancel can be off by a larger one. A member with unlike atoms of an element gives the sort that its note names. Unless the quantity names an element, that atom can be of another element from one member to the next, as the one that binds comes first. Outside metals each face has its own zero, its vacuum level, so a change of binding energy between faces includes that of their potentials, and spectra wouldn't show it as it stands. Members can differ in their site and coverage, and their own records have the known errors."], "members": [{"member": "bare Ru(0001)", "note": "1s of C in C2H6N, bonded to 3 H and N; its sort is unchecked against measurements", "r²SCAN": 285.36, "RPBE": 285.31, "PBEsol": 285.29}, {"member": "bare Mo(110)", "note": "1s of C in C8H24N4Ta, bonded to 3 H and N; its own record has a doubt; its sort is unchecked against measurements. With a hole in every cell the work function is under 2 eV, so the species probably draws too many electrons.", "r²SCAN": 286.09, "RPBE": 286.03, "PBEsol": 286.03}, {"member": "Mo(110), with half a layer of O in threefold hollows (2×1)", "note": "1s of C in C2H6N, bonded to 3 H and N; the mean of 1 at 285.21 and 1 at 285.28 in r²SCAN; its sort is unchecked against measurements", "r²SCAN": 285.25, "RPBE": 285.24, "PBEsol": 285.21}, {"member": "bare W(110)", "note": "1s of C in C8H24N4Ta, bonded to 3 H and N, and to W of the surface; its sort is unchecked against measurements", "r²SCAN": 285.4, "RPBE": 285.38, "PBEsol": 285.38}], "agreement": {"margin": 0.1, "all methods": {"on_each_member's_sign": {"agree": 4, "disagree": 0}, "on_each_pair's_order": {"agree": 4, "disagree": 0, "too_close_to_tell": 2}}, "RPBE against r²SCAN": {"on_each_member's_sign": {"agree": 4, "disagree": 0}, "on_each_pair's_order": {"agree": 4, "disagree": 0, "too_close_to_tell": 2}, "mean_difference": -0.035, "mean_absolute_difference_as_percent_of_the_mean_size": 0.0, "mean_absolute_difference_in_changes_between_members_as_percent_of_their_mean_size": 7.0}, "PBEsol against r²SCAN": {"on_each_member's_sign": {"agree": 4, "disagree": 0}, "on_each_pair's_order": {"agree": 4, "disagree": 0, "too_close_to_tell": 2}, "mean_difference": -0.0475, "mean_absolute_difference_as_percent_of_the_mean_size": 0.0, "mean_absolute_difference_in_changes_between_members_as_percent_of_their_mean_size": 6.6}}}, {"quantity": "shift from free Ta(NMe2)5's C bonded to 3 H and N, in eV", "methods_and_checks": ["Plane-wave PAW DFT in VASP 6.6.1, as the difference of total energies with and without a core hole, corrected on a surface for the hole's periodic images. Each functional takes the same structure, which r²SCAN+rVV10 in our DFT code relaxed, mostly from a learned potential's proposal. Each element's binding energies are tied to one measured line, so the functionals' agreement on their size shows little, and it's their changes between members that test them. The runs have a frozen core, and on our test molecules r²SCAN's 2p shifts of Al, Si, P and S were on average 6 to 7% larger than all-electron PySCF's, by up to 0.6 eV, and some metals' were off by as large a share or more. A small shift whose initial- and final-state parts nearly cancel can be off by a larger one. A member with unlike atoms of an element gives the sort that its note names. Unless the quantity names an element, that atom can be of another element from one member to the next, as the one that binds comes first. Outside metals each face has its own zero, its vacuum level, so a change of binding energy between faces includes that of their potentials, and spectra wouldn't show it as it stands. Members can differ in their site and coverage, and their own records have the known errors."], "members": [{"member": "bare Ru(0001)", "note": "1s of C in C2H6N, bonded to 3 H and N; counted from free Ta(NMe2)5's C bonded to 3 H and N; its sort is unchecked against measurements", "r²SCAN": -0.27, "RPBE": -0.41, "PBEsol": -0.19}, {"member": "bare Mo(110)", "note": "1s of C in C8H24N4Ta, bonded to 3 H and N; counted from free Ta(NMe2)5's C bonded to 3 H and N; its own record has a doubt; its sort is unchecked against measurements. With a hole in every cell the work function is under 2 eV, so the species probably draws too many electrons.", "r²SCAN": 0.05, "RPBE": -0.11, "PBEsol": 0.13}, {"member": "Mo(110), with half a layer of O in threefold hollows (2×1)", "note": "1s of C in C2H6N, bonded to 3 H and N; the mean of 1 at -0.36 and 1 at -0.30 in r²SCAN; counted from free Ta(NMe2)5's C bonded to 3 H and N; its sort is unchecked against measurements", "r²SCAN": -0.33, "RPBE": -0.45, "PBEsol": -0.28}, {"member": "bare W(110)", "note": "1s of C in C8H24N4Ta, bonded to 3 H and N, and to W of the surface; counted from free Ta(NMe2)5's C bonded to 3 H and N; its sort is unchecked against measurements", "r²SCAN": -0.35, "RPBE": -0.52, "PBEsol": -0.35}, {"member": "hydroxylated monoclinic HfO₂(-111), with 2.3 terminal OH and 2.3 bridging OH per nm²", "note": "1s of C in C10H31N5Ta, bonded to 3 H and N; counted from free Ta(NMe2)5's C bonded to 3 H and N; its sort is unchecked against measurements", "r²SCAN": -0.64, "HSE06": -0.63, "PBEsol": -0.69}, {"member": "amorphous SiO₂ with 4.1 OH per nm²", "note": "1s of C in C10H31N5Ta, bonded to 3 H and N; counted from free Ta(NMe2)5's C bonded to 3 H and N; its sort is unchecked against measurements", "r²SCAN": -0.02, "HSE06": -0.03, "PBEsol": -0.05}, {"member": "α-cristobalite SiO₂(101) with 4.9 single silanols per nm²", "note": "1s of C in C10H31N5Ta, bonded to 3 H and N; counted from free Ta(NMe2)5's C bonded to 3 H and N; its sort is unchecked against measurements", "r²SCAN": 0.21, "HSE06": 0.22, "PBEsol": 0.18}], "agreement": {"margin": 0.1, "all methods": {"on_each_member's_sign": {"agree": 5, "disagree": 1, "too_close_to_tell": 1}, "on_each_pair's_order": {"agree": 16, "disagree": 0, "too_close_to_tell": 5}}, "PBEsol against r²SCAN": {"on_each_member's_sign": {"agree": 5, "disagree": 0, "too_close_to_tell": 2}, "on_each_pair's_order": {"agree": 16, "disagree": 0, "too_close_to_tell": 5}, "mean_difference": 0.0143, "mean_absolute_difference_as_percent_of_the_mean_size": 17.1, "mean_absolute_difference_in_changes_between_members_as_percent_of_their_mean_size": 18.9}, "RPBE against r²SCAN": {"on_each_member's_sign": {"agree": 3, "disagree": 0, "too_close_to_tell": 1}, "on_each_pair's_order": {"agree": 3, "disagree": 0, "too_close_to_tell": 3}, "mean_difference": -0.147, "mean_absolute_difference_as_percent_of_the_mean_size": 59.0, "mean_absolute_difference_in_changes_between_members_as_percent_of_their_mean_size": 13.5}, "HSE06 against r²SCAN": {"on_each_member's_sign": {"agree": 2, "disagree": 0, "too_close_to_tell": 1}, "on_each_pair's_order": {"agree": 3, "disagree": 0}, "mean_difference": 0.00333, "mean_absolute_difference_as_percent_of_the_mean_size": 3.4, "mean_absolute_difference_in_changes_between_members_as_percent_of_their_mean_size": 2.4}}}, {"quantity": "shift from the substrate's own line, of a surface atom that the species has changed, in eV", "methods_and_checks": ["Plane-wave PAW DFT in VASP 6.6.1, as the difference of total energies with and without a core hole, corrected on a surface for the hole's periodic images. Each functional takes the same structure, which r²SCAN+rVV10 in our DFT code relaxed, mostly from a learned potential's proposal. Each element's binding energies are tied to one measured line, so the functionals' agreement on their size shows little, and it's their changes between members that test them. The runs have a frozen core, and on our test molecules r²SCAN's 2p shifts of Al, Si, P and S were on average 6 to 7% larger than all-electron PySCF's, by up to 0.6 eV, and some metals' were off by as large a share or more. A small shift whose initial- and final-state parts nearly cancel can be off by a larger one. A member with unlike atoms of an element gives the sort that its note names. Unless the quantity names an element, that atom can be of another element from one member to the next, as the one that binds comes first. Outside metals each face has its own zero, its vacuum level, so a change of binding energy between faces includes that of their potentials, and spectra wouldn't show it as it stands. Members can differ in their site and coverage, and their own records have the known errors."], "members": [{"member": "bare Ru(0001)", "note": "3d5/2 of surface Ru bonded to 9 Ru, and to N of the species; its sort is unchecked against measurements", "r²SCAN": -0.18, "RPBE": -0.18, "PBEsol": -0.15}, {"member": "bare Mo(110)", "note": "3d5/2 of surface Mo bonded to 10 Mo, and to N of the species; its sort is unchecked against measurements", "r²SCAN": -0.17, "RPBE": -0.18, "PBEsol": -0.18}, {"member": "Mo(110), with half a layer of O in threefold hollows (2×1)", "note": "3d5/2 of surface Mo bonded to 2 O and 10 Mo, and to N of the species; its sort is unchecked against measurements", "r²SCAN": 0.42, "RPBE": 0.38, "PBEsol": 0.37}, {"member": "bare W(110)", "note": "4f7/2 of surface W bonded to 10 W, and to N of the species; its sort is unchecked against measurements", "r²SCAN": -0.15, "RPBE": -0.16, "PBEsol": -0.16}, {"member": "hydroxylated monoclinic HfO₂(-111), with 2.3 terminal OH and 2.3 bridging OH per nm²", "note": "1s of surface O bonded to Hf, and to Ta of the species; its sort is unchecked against measurements", "r²SCAN": -0.79, "HSE06": -0.83, "PBEsol": -0.81}, {"member": "amorphous SiO₂ with 4.1 OH per nm²", "note": "1s of surface O bonded to Si, and to Ta of the species; its sort is unchecked against measurements", "r²SCAN": -2.09, "HSE06": -2.08, "PBEsol": -2.01}, {"member": "α-cristobalite SiO₂(101) with 4.9 single silanols per nm²", "note": "1s of surface O bonded to Si, and to Ta of the species; its sort is unchecked against measurements", "r²SCAN": -1.65, "HSE06": -1.64, "PBEsol": -1.6}], "agreement": {"margin": 0.1, "all methods": {"on_each_member's_sign": {"agree": 7, "disagree": 0}, "on_each_pair's_order": {"agree": 18, "disagree": 0, "too_close_to_tell": 3}}, "PBEsol against r²SCAN": {"on_each_member's_sign": {"agree": 7, "disagree": 0}, "on_each_pair's_order": {"agree": 18, "disagree": 0, "too_close_to_tell": 3}, "mean_difference": 0.01, "mean_absolute_difference_as_percent_of_the_mean_size": 4.6, "mean_absolute_difference_in_changes_between_members_as_percent_of_their_mean_size": 5.1}, "RPBE against r²SCAN": {"on_each_member's_sign": {"agree": 4, "disagree": 0}, "on_each_pair's_order": {"agree": 3, "disagree": 0, "too_close_to_tell": 3}, "mean_difference": -0.015, "mean_absolute_difference_as_percent_of_the_mean_size": 6.5, "mean_absolute_difference_in_changes_between_members_as_percent_of_their_mean_size": 6.6}, "HSE06 against r²SCAN": {"on_each_member's_sign": {"agree": 3, "disagree": 0}, "on_each_pair's_order": {"agree": 3, "disagree": 0}, "mean_difference": -0.00667, "mean_absolute_difference_as_percent_of_the_mean_size": 1.3, "mean_absolute_difference_in_changes_between_members_as_percent_of_their_mean_size": 3.8}}}, {"quantity": "Ta 4f7/2 binding energy from the clean face's vacuum level, in eV", "methods_and_checks": ["Plane-wave PAW DFT in VASP 6.6.1, as the difference of total energies with and without a core hole, corrected on a surface for the hole's periodic images. Each functional takes the same structure, which r²SCAN+rVV10 in our DFT code relaxed, mostly from a learned potential's proposal. Each element's binding energies are tied to one measured line, so the functionals' agreement on their size shows little, and it's their changes between members that test them. The runs have a frozen core, and on our test molecules r²SCAN's 2p shifts of Al, Si, P and S were on average 6 to 7% larger than all-electron PySCF's, by up to 0.6 eV, and some metals' were off by as large a share or more. A small shift whose initial- and final-state parts nearly cancel can be off by a larger one. A member with unlike atoms of an element gives the sort that its note names. Unless the quantity names an element, that atom can be of another element from one member to the next, as the one that binds comes first. Outside metals each face has its own zero, its vacuum level, so a change of binding energy between faces includes that of their potentials, and spectra wouldn't show it as it stands. Members can differ in their site and coverage, and their own records have the known errors."], "members": [{"member": "hydroxylated monoclinic HfO₂(-111), with 2.3 terminal OH and 2.3 bridging OH per nm²", "note": "4f7/2 of Ta in C10H31N5Ta, bonded to 5 N, and to O of the surface; its sort is unchecked against measurements", "r²SCAN": 29.54, "HSE06": 29.53, "PBEsol": 28.99}, {"member": "amorphous SiO₂ with 4.1 OH per nm²", "note": "4f7/2 of Ta in C10H31N5Ta, bonded to 5 N, and to O of the surface; its sort is unchecked against measurements", "r²SCAN": 29.98, "HSE06": 29.96, "PBEsol": 29.42}, {"member": "α-cristobalite SiO₂(101) with 4.9 single silanols per nm²", "note": "4f7/2 of Ta in C10H31N5Ta, bonded to 5 N, and to O of the surface; its sort is unchecked against measurements", "r²SCAN": 30.41, "HSE06": 30.43, "PBEsol": 29.84}], "agreement": {"margin": 0.1, "all methods": {"on_each_member's_sign": {"agree": 3, "disagree": 0}, "on_each_pair's_order": {"agree": 3, "disagree": 0}}, "HSE06 against r²SCAN": {"on_each_member's_sign": {"agree": 3, "disagree": 0}, "on_each_pair's_order": {"agree": 3, "disagree": 0}, "mean_difference": -0.00333, "mean_absolute_difference_as_percent_of_the_mean_size": 0.1, "mean_absolute_difference_in_changes_between_members_as_percent_of_their_mean_size": 4.6}, "PBEsol against r²SCAN": {"on_each_member's_sign": {"agree": 3, "disagree": 0}, "on_each_pair's_order": {"agree": 3, "disagree": 0}, "mean_difference": -0.56, "mean_absolute_difference_as_percent_of_the_mean_size": 1.9, "mean_absolute_difference_in_changes_between_members_as_percent_of_their_mean_size": 2.3}}}, {"quantity": "N 1s binding energy from the clean face's vacuum level, in eV", "methods_and_checks": ["Plane-wave PAW DFT in VASP 6.6.1, as the difference of total energies with and without a core hole, corrected on a surface for the hole's periodic images. Each functional takes the same structure, which r²SCAN+rVV10 in our DFT code relaxed, mostly from a learned potential's proposal. Each element's binding energies are tied to one measured line, so the functionals' agreement on their size shows little, and it's their changes between members that test them. The runs have a frozen core, and on our test molecules r²SCAN's 2p shifts of Al, Si, P and S were on average 6 to 7% larger than all-electron PySCF's, by up to 0.6 eV, and some metals' were off by as large a share or more. A small shift whose initial- and final-state parts nearly cancel can be off by a larger one. A member with unlike atoms of an element gives the sort that its note names. Unless the quantity names an element, that atom can be of another element from one member to the next, as the one that binds comes first. Outside metals each face has its own zero, its vacuum level, so a change of binding energy between faces includes that of their potentials, and spectra wouldn't show it as it stands. Members can differ in their site and coverage, and their own records have the known errors."], "members": [{"member": "hydroxylated monoclinic HfO₂(-111), with 2.3 terminal OH and 2.3 bridging OH per nm²", "note": "1s of N in C10H31N5Ta, bonded to H, 2 C and Ta; its sort is unchecked against measurements", "r²SCAN": 404.62, "HSE06": 404.68, "PBEsol": 404.61}, {"member": "amorphous SiO₂ with 4.1 OH per nm²", "note": "1s of N in C10H31N5Ta, bonded to H, 2 C and Ta; its sort is unchecked against measurements", "r²SCAN": 404.93, "HSE06": 405.02, "PBEsol": 404.94}, {"member": "α-cristobalite SiO₂(101) with 4.9 single silanols per nm²", "note": "1s of N in C10H31N5Ta, bonded to H, 2 C and Ta; its sort is unchecked against measurements", "r²SCAN": 405.12, "HSE06": 405.21, "PBEsol": 405.14}], "agreement": {"margin": 0.1, "all methods": {"on_each_member's_sign": {"agree": 3, "disagree": 0}, "on_each_pair's_order": {"agree": 3, "disagree": 0}}, "HSE06 against r²SCAN": {"on_each_member's_sign": {"agree": 3, "disagree": 0}, "on_each_pair's_order": {"agree": 3, "disagree": 0}, "mean_difference": 0.08, "mean_absolute_difference_as_percent_of_the_mean_size": 0.0, "mean_absolute_difference_in_changes_between_members_as_percent_of_their_mean_size": 6.0}, "PBEsol against r²SCAN": {"on_each_member's_sign": {"agree": 3, "disagree": 0}, "on_each_pair's_order": {"agree": 3, "disagree": 0}, "mean_difference": 0.00667, "mean_absolute_difference_as_percent_of_the_mean_size": 0.0, "mean_absolute_difference_in_changes_between_members_as_percent_of_their_mean_size": 6.0}}}, {"quantity": "C 1s binding energy from the clean face's vacuum level, in eV", "methods_and_checks": ["Plane-wave PAW DFT in VASP 6.6.1, as the difference of total energies with and without a core hole, corrected on a surface for the hole's periodic images. Each functional takes the same structure, which r²SCAN+rVV10 in our DFT code relaxed, mostly from a learned potential's proposal. Each element's binding energies are tied to one measured line, so the functionals' agreement on their size shows little, and it's their changes between members that test them. The runs have a frozen core, and on our test molecules r²SCAN's 2p shifts of Al, Si, P and S were on average 6 to 7% larger than all-electron PySCF's, by up to 0.6 eV, and some metals' were off by as large a share or more. A small shift whose initial- and final-state parts nearly cancel can be off by a larger one. A member with unlike atoms of an element gives the sort that its note names. Unless the quantity names an element, that atom can be of another element from one member to the next, as the one that binds comes first. Outside metals each face has its own zero, its vacuum level, so a change of binding energy between faces includes that of their potentials, and spectra wouldn't show it as it stands. Members can differ in their site and coverage, and their own records have the known errors."], "members": [{"member": "hydroxylated monoclinic HfO₂(-111), with 2.3 terminal OH and 2.3 bridging OH per nm²", "note": "1s of C in C10H31N5Ta, bonded to 3 H and N; its sort is unchecked against measurements", "r²SCAN": 290.03, "HSE06": 290.06, "PBEsol": 289.95}, {"member": "amorphous SiO₂ with 4.1 OH per nm²", "note": "1s of C in C10H31N5Ta, bonded to 3 H and N; its sort is unchecked against measurements", "r²SCAN": 290.65, "HSE06": 290.66, "PBEsol": 290.6}, {"member": "α-cristobalite SiO₂(101) with 4.9 single silanols per nm²", "note": "1s of C in C10H31N5Ta, bonded to 3 H and N; its sort is unchecked against measurements", "r²SCAN": 290.88, "HSE06": 290.91, "PBEsol": 290.83}], "agreement": {"margin": 0.1, "all methods": {"on_each_member's_sign": {"agree": 3, "disagree": 0}, "on_each_pair's_order": {"agree": 3, "disagree": 0}}, "HSE06 against r²SCAN": {"on_each_member's_sign": {"agree": 3, "disagree": 0}, "on_each_pair's_order": {"agree": 3, "disagree": 0}, "mean_difference": 0.0233, "mean_absolute_difference_as_percent_of_the_mean_size": 0.0, "mean_absolute_difference_in_changes_between_members_as_percent_of_their_mean_size": 2.4}, "PBEsol against r²SCAN": {"on_each_member's_sign": {"agree": 3, "disagree": 0}, "on_each_pair's_order": {"agree": 3, "disagree": 0}, "mean_difference": -0.06, "mean_absolute_difference_as_percent_of_the_mean_size": 0.0, "mean_absolute_difference_in_changes_between_members_as_percent_of_their_mean_size": 3.5}}}]}